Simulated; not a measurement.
{"formula": "AuAsP2O8", "space_group": "C2/m", "property": "relaxed structure and formation energy", "method": {"name": "r²SCAN", "program": "dft", "known_error": "On oxides and halides in our tests, it missed measured formation enthalpies by 0.07 eV per atom and volumes by 1% on average. Its competing phases and elements may have used one too. Put on one zero, their energies agreed within 0.13 meV per atom in nine of ten, but about one magnetic run in fifty ended in another state."}, "notes": ["A learned potential took the relaxation's first steps, and DFT finished it. No distortion of lower symmetry was looked for, except any that an order of spins or orbitals brings, so the crystal may be unstable against one.", "The values with spin–orbit coupling rest on a further run, with no atom moved. All the others leave it out.", "The hull is built from a list of measured and predicted phases of these elements, in the same method. Most of those were relaxed by a learned potential and then loosely by DFT, which in a few left the potential's cell as it was.", "In our tests the cohesive energies of 22 transition metals missed by 0.4 eV per atom on average, and a compound carries its elements' errors in proportion.", "A label such as O1 counts that element's sites, in the structure's order.", "Our list of phases has no other structure of this formula, so none was compared.", "In our tests on compounds of Rh, Ir, Pd, Pt or Au with oxygen or a halogen, the gap in r²SCAN was typically 30 to 50% narrower than HSE06's, which may itself be too wide.", "With spin–orbit coupling a gap in r²SCAN is usually too narrow, so it needn't be nearer the real one than the gap without."], "structure": {"cell": {"a": 7.888, "b": 5.004, "c": 8.444, "beta": 99.98}, "sites": [["Au", "2a", 0, 0, 0], ["As", "2c", 0, 0, 0.5], ["P", "4i", 0.3206, 0, 0.3192], ["O", "4i", 0.2163, 0, 0.4584], ["O", "4i", 0.2267, 0, 0.1517], ["O", "8j", 0.0585, 0.2512, 0.6552]], "relaxed_in": "r²SCAN", "before_relaxation": {"source": "a calculated one from the Alexandria database", "space_group": "C2/m", "cell": {"a": 8.072, "b": 5.061, "c": 8.749, "beta": 101.35}, "sites": [["Au", "2a", 0, 0, 0], ["As", "2c", 0, 0, 0.5], ["P", "4i", 0.3148, 0, 0.3215], ["O", "4i", 0.2135, 0, 0.4556], ["O", "4i", 0.2223, 0, 0.1563], ["O", "8j", 0.0652, 0.2515, 0.6539]]}}, "values": {"formation_energy_eV_per_atom": -1.62, "energy_above_hull_meV_per_atom": 49, "cohesive_energy_eV_per_atom": 4.6, "band_gap_eV": 2.05, "gap_is_direct": false, "least_direct_gap_eV": 2.17, "density_g_per_cm3": 4.67, "volume_Å3_per_atom": 13.68, "magnetic_order": "none", "formation_energy_with_spin_orbit_eV_per_atom": -1.613, "band_gap_with_spin_orbit_eV": 1.76, "least_direct_gap_with_spin_orbit_eV": 1.84, "dimensions_of_bonding": 3, "is_polar": false, "nearest_neighbours_Å": {"P–O": 1.48, "As–O": 1.8, "Au–O": 2.01}, "neighbours": {"Au": "2 O at 2.01 Å (180° apart)", "As": "6 O (2 at 1.80 and 4 at 1.82 Å) [AsO₆ octahedron]", "P": "4 O (1 at 1.48, 1 at 1.55 and 2 at 1.56 Å)", "O1": "1 P at 1.55 Å and 1 As at 1.80 Å (P–O–As 143°)", "O2": "1 P at 1.48 Å and 1 Au at 2.01 Å (P–O–Au 148°)", "O3": "1 P at 1.56 Å and 1 As at 1.82 Å (P–O–As 136°)"}, "lowest_mixture_of_other_formulas": [{"formula": "AsPO5", "space_group": "P2_12_12_1", "share_of_atoms": 0.583, "formation_energy_eV_per_atom": -1.743, "structure_is_from": "the Materials Project"}, {"formula": "P2O5", "space_group": "Pnma", "share_of_atoms": 0.194, "formation_energy_eV_per_atom": -2.118, "structure_is_from": "the Materials Project"}, {"formula": "AuPO4", "space_group": "C2/c", "share_of_atoms": 0.167, "formation_energy_eV_per_atom": -1.435, "structure_is_from": "the Materials Project"}, {"formula": "Au", "share_of_atoms": 0.056}], "energy_above_that_mixture_meV_per_atom": 49}, "notes_on_the_results": {"notes": ["Through its 6 O, As shares corners with 6 P. Through its 4 O, P shares corners with 3 As. That count leaves out Au.", "The formation energy is relative to fcc Au, black As (not its usual form), black P (measured enthalpies usually start from red P or else from white P, which lies higher) and O₂ molecules.", "No moments survive from a start with parallel spins.", "The band gap is indirect, from a point near k = (0.1, 0.55, 0.44) to Γ. The least direct gap lies at Γ. Here k is in the reciprocal axes of the conventional cell."]}, "run_times": {"relaxation_and_ground_state": ["The learned potential PET-MAD, first guess at the structure, which DFT may not use (12 atoms): 12 s on 4 vCPUs (AMD EPYC).", "r²SCAN single point, 3 runs (12 atoms): from 6 s (42 k-points) to 17 s (256 k-points) on 4 vCPUs (AMD EPYC), summing to 35 s.", "r²SCAN relaxation (12 atoms, 64 k-points, 8 steps): 18 s on 4 vCPUs (AMD EPYC).", "r²SCAN single point with band energies (12 atoms, 64 k-points, bands at 107 k-points): 6 s on 16 vCPUs (AMD EPYC).", "r²SCAN single point with band energies (12 atoms, 64 k-points, bands at 35 k-points): 10 s on 4 vCPUs (AMD EPYC).", "r²SCAN+SOC single point with band energies, 2 runs (12 atoms, 42 k-points): 10 s (bands at 11 k-points) and 10 s (with a search for the band edges over many further k-points) on 16 vCPUs (AMD EPYC).", "Together these used 12 vCPU-minutes."]}}